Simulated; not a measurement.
{"formula": "Nb3Fe8Al", "space_group": "R3m", "property": "electric field gradients and quadrupole couplings", "method": {"name": "r²SCAN", "program": "dft", "known_error": "In our tests on 74 crystals, none a known magnet or with a U, 83 quadrupole couplings lay typically 10% from the measured ones, but small ones can be far off, and in four salts with nearly degenerate d orbitals Fe's Mössbauer splittings were mostly 1.6 to 3 times too large."}, "notes": ["The gradients are for atoms at rest. Vzz is the tensor's principal value of largest size. A coupling is the size of eQVzz/h, for the isotope's tabulated quadrupole moment Q (Stone, IAEA, INDC(NDS)-0833, 2021). A site's number counts its element's sites in the structure's order.", "The gradients are those of the magnetic state, whose order, uneven filling of the orbitals or slight distortion can give a site a gradient or an asymmetry that the structure's symmetry forbids. Where it makes a site's atoms differ, the largest is given. An NQR line leaves out the hyperfine field of that order, which would split it.", "The remaining notes are on the crystal's structure and ground state.", "r²SCAN puts the magnetic metals Cr, Fe and Co too low in energy beside many of their compounds, so one that has been made can seem unstable, most of all where that element is among its competing phases.", "r²SCAN can give a metal moments that are too large, or that the real one lacks, and can choose the wrong order."], "structure": {"cell": {"a": 4.831, "c": 23.722}, "sites": [["Nb", "3a", 0, 0, 0], ["Nb", "3a", 0, 0, 0.1268], ["Nb", "3a", 0, 0, 0.5043], ["Fe", "3a", 0, 0, 0.3144], ["Fe", "3a", 0, 0, 0.8145], ["Fe", "9b", 0.167, 0.833, 0.3972], ["Fe", "9b", 0.1671, 0.8329, 0.8984], ["Al", "3a", 0, 0, 0.6277]], "relaxed_in": "r²SCAN", "starting_structure": "a calculated one from the Alexandria database"}, "values": {"sites": {"Nb1": {"Vzz_1e21_V_per_m2": -2.72, "asymmetry": 0.0, "isotope": "93Nb", "quadrupole_coupling_size_MHz": 21.1, "highest_NQR_line_MHz": 3.51}, "Nb2": {"Vzz_1e21_V_per_m2": 0.23, "asymmetry": 0.0, "isotope": "93Nb", "quadrupole_coupling_size_MHz": 1.76, "highest_NQR_line_MHz": 0.293}, "Nb3": {"Vzz_1e21_V_per_m2": 3.52, "asymmetry": 0.0, "isotope": "93Nb", "quadrupole_coupling_size_MHz": 27.2, "highest_NQR_line_MHz": 4.54}, "Fe1": {"Vzz_1e21_V_per_m2": -6.88, "asymmetry": 0.0}, "Fe2": {"Vzz_1e21_V_per_m2": -4.65, "asymmetry": 0.0}, "Fe3": {"Vzz_1e21_V_per_m2": -5.49, "asymmetry": 0.28}, "Fe4": {"Vzz_1e21_V_per_m2": -6.4, "asymmetry": 0.19}, "Al": {"Vzz_1e21_V_per_m2": -0.08, "asymmetry": 0.0, "Vzz_axis": "along c (towards a neighbouring Nb)", "isotope": "27Al", "quadrupole_coupling_size_MHz": 0.3, "highest_NQR_line_MHz": 0.09}}}, "ground_state": {"method": "r²SCAN", "program": "dft", "energy_above_hull_meV_per_atom": 29, "magnetic_order": "ferrimagnetic"}, "notes_on_the_results": {"notes": ["By Löwdin's projections, Al's p orbital along the axis of Vzz holds 0.91 electrons, and the two across it 0.91 each on average. These counts move charge from anions to cations, so they compare only between sites with like neighbours, and to about 0.03 electron. In our tests an imbalance of under 0.2 electron followed the gradient poorly.", "At Nb1, Nb2, Nb3, Fe1, Fe2, Fe3 and Fe4, a coarser mesh of k-points may change the gradient by up to a quarter, or by 0.04 × 10²¹ V/m² where it is small."]}, "run_times": {"this_property": ["r²SCAN single point with electric field gradients, 2 runs (12 atoms, spin-polarised): 55 s (1,323 k-points) and 73 s (500 k-points) on 16 vCPUs.", "r²SCAN single point (12 atoms, 784 k-points, spin-polarised): 68 s on 16 vCPUs (AMD EPYC).", "Together these used 52 vCPU-minutes."]}}